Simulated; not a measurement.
{"formula": "TlP5", "space_group": "Pmc2_1", "property": "electronic permittivity and Born charges", "method": {"name": "HSE06 perturbation theory, with the ions held, on the structure from r²SCAN", "program": "dft", "known_error": "In our tests of HSE06 on 19 crystals without moments, the electronic permittivity was typically 2% from the measured one, and at worst 35% too low."}, "notes": ["The indices and the reflectance, at normal incidence, hold well below the gap and above the vibrations, and the polarisability is by Clausius and Mossotti's relation. A single permittivity is a mean over directions, and the single index and the reflectance follow from the mean electronic permittivity. The principal indices are listed lowest first, and the birefringence is their spread.", "Tensors have x along a and y in the plane of a and b, and a Born tensor is that of the atom at its site's listed position, with a row for each direction of the field. An element's sites are numbered in the structure's order.", "The structure's stability wasn't tested in HSE06.", "The values leave out spin–orbit coupling.", "The remaining notes are on the crystal's structure and ground state.", "The gap in r²SCAN is typically 20 to 30% too narrow, by our tests."], "caution": "Some of these results are doubtful; see the notes after them.", "structure": {"cell": {"a": 6.507, "b": 7.106, "c": 12.334}, "sites": [["Tl", "2a", 0, 0.0247, 0], ["Tl", "2b", 0.5, 0.2223, 0.3412], ["P", "2a", 0, 0.3483, 0.8313], ["P", "2a", 0, 0.3521, 0.2992], ["P", "2a", 0, 0.3877, 0.1266], ["P", "2b", 0.5, 0.1805, 0.9817], ["P", "2b", 0.5, 0.352, 0.834], ["P", "2b", 0.5, 0.3851, 0.1125], ["P", "4c", 0.2499, 0.2248, 0.7329], ["P", "4c", 0.2466, 0.4107, 0.5833]], "relaxed_in": "r²SCAN", "starting_structure": "a measured one from the Crystallography Open Database"}, "values": {"electronic_permittivity": 9.44, "refractive_index": 3.07, "principal_refractive_indices": [2.89, 3.153, 3.165], "birefringence": 0.275, "reflectance_below_the_gap": 0.259, "electronic_polarisability_Å3_per_formula_unit": 25.1, "electronic_permittivity_tensor": [[10.0, 0, 0], [0, 8.35, 0], [0, 0, 9.94]], "born_charges_e": [{"site": "Tl1", "mean": 2.25, "tensor": [[2.1, 0, 0], [0, 3.11, -0.09], [0, -0.09, 1.53]]}, {"site": "Tl2", "mean": 2.08, "tensor": [[1.98, 0, 0], [0, 2.27, -0.58], [0, -0.43, 1.98]]}, {"site": "P1", "mean": -0.14, "tensor": [[0.3, 0, 0], [0, -0.49, -0.11], [0, 0.41, -0.23]]}, {"site": "P2", "mean": -1.21, "tensor": [[-2.14, 0, 0], [0, -0.59, -0.02], [0, 0.17, -0.89]]}, {"site": "P3", "mean": -0.04, "tensor": [[0.47, 0, 0], [0, -0.86, -0.44], [0, -0.53, 0.27]]}, {"site": "P4", "mean": -1.25, "tensor": [[-1.99, 0, 0], [0, -0.37, -0.16], [0, 0.4, -1.39]]}, {"site": "P5", "mean": 0.16, "tensor": [[0.55, 0, 0], [0, -0.91, -0.23], [0, -0.76, 0.85]]}, {"site": "P6", "mean": -0.04, "tensor": [[0.37, 0, 0], [0, -0.4, 1.04], [0, 1.07, -0.08]]}, {"site": "P7", "mean": -0.44, "tensor": [[-0.35, -0.08, 0.04], [-0.12, -0.33, -0.12], [-0.05, 0.27, -0.63]]}, {"site": "P8", "mean": -0.47, "tensor": [[-0.46, 0.06, 0.1], [-0.03, -0.54, 0.35], [0.18, 0, -0.4]]}]}, "ground_state": {"method": "r²SCAN", "program": "dft", "energy_above_hull_meV_per_atom": 0, "magnetic_order": "none"}, "notes_on_the_results": {"notes": ["Those differ slightly, which adds to the error of any difference between the runs, and can by itself fail a check.", "The field's k-mesh was a little too coarse. So HSE06's response is corrected by two thirds of the change that r²SCAN shows from that mesh to a converged one, since HSE06's electronic permittivity changed by about that share in our tests. Uncorrected, the mean electronic permittivity is 9.14.", "Where the gap without exact exchange is narrow or closed, as it is here, HSE06's electronic permittivity can be far off.", "The remaining notes are on the crystal's structure and ground state.", "Its volume ends 5% larger than in the measured structure from which it began, which is beyond the usual error."]}, "run_times": {"this_property": ["HSE06 single point (24 atoms, 18 k-points): 37 s on 16 vCPUs (Intel Xeon).", "HSE06 DFPT permittivity and Born charges with their ground state (24 atoms, 18 k-points): 26 min on 32 vCPUs (Intel Xeon).", "r²SCAN DFPT permittivity and Born charges with their ground state (24 atoms, 18 k-points): 2.4 min on 16 vCPUs (Intel Xeon).", "r²SCAN DFPT permittivity and Born charges with their ground state (24 atoms, 48 k-points, further k-points of its own for the field's response): 1.7 min on 16 vCPUs (AMD EPYC).", "Together these used 15 vCPU-hours."]}}